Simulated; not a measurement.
{"series": "Core levels after adsorption of ammonia and the primary amines, RNH2, on bare NiAl(110)", "what_changes": "the group R", "about": "These values are gathered from the members' own records, and the series may have further members that aren't given here. A pair of members is compared in the methods that have both. The methods disagree on it if two put it in opposite orders, each by more than any stated margin, and it's otherwise too close to tell if one is within that margin. Signs are counted likewise. A percentage is null where the mean size is within the margin. Agreement between methods doesn't show that they're right.", "quantities": [{"quantity": "N 1s binding energy from the Fermi level, in eV", "methods_and_checks": ["Plane-wave PAW DFT in VASP 6.6.1, as the difference of total energies with and without a core hole, corrected on a surface for the hole's periodic images. Each functional takes the same structure, which r²SCAN+rVV10 in our DFT code relaxed, mostly from a learned potential's proposal. Each element's binding energies are tied to one measured line, so the functionals' agreement on their size shows little, and it's their changes between members that test them. The runs have a frozen core, and on our test molecules r²SCAN's 2p shifts of Al, Si, P and S were on average 6 to 7% larger than all-electron PySCF's, by up to 0.6 eV, and some metals' were off by as large a share or more. A small shift whose initial- and final-state parts nearly cancel can be off by a larger one. A member with unlike atoms of an element gives the sort that its note names. Unless the quantity names an element, that atom can be of another element from one member to the next, as the one that binds comes first. Outside metals each face has its own zero, its vacuum level, so a change of binding energy between faces includes that of their potentials, and spectra wouldn't show it as it stands. Members can differ in their site and coverage, and their own records have the known errors."], "members": [{"member": "NH3", "note": "1s of N in NH3, bonded to 3 H, and to Al of the surface; its sort is unchecked against measurements", "r²SCAN": 400.62, "RPBE": 400.55, "PBEsol": 400.52}, {"member": "MeNH2", "note": "1s of N in MeNH2, bonded to 2 H and C, and to Al of the surface; its sort is unchecked against measurements", "r²SCAN": 400.34, "RPBE": 400.32, "PBEsol": 400.32}, {"member": "EtNH2", "note": "1s of N in EtNH2, bonded to 2 H and C, and to Al of the surface; its sort is unchecked against measurements", "r²SCAN": 400.25, "RPBE": 400.24, "PBEsol": 400.23}, {"member": "tBuNH2", "note": "1s of N in tBuNH2, bonded to 2 H and C, and to Al of the surface; its sort is unchecked against measurements", "r²SCAN": 399.86, "RPBE": 399.87, "PBEsol": 399.86}, {"member": "aniline", "note": "1s of N in aniline, bonded to 2 H and C, and to Al of the surface; its sort is unchecked against measurements", "r²SCAN": 400.54, "RPBE": 400.5, "PBEsol": 400.5}], "agreement": {"margin": 0.1, "all methods": {"on_each_member's_sign": {"agree": 5, "disagree": 0}, "on_each_pair's_order": {"agree": 8, "disagree": 0, "too_close_to_tell": 2}}, "RPBE against r²SCAN": {"on_each_member's_sign": {"agree": 5, "disagree": 0}, "on_each_pair's_order": {"agree": 8, "disagree": 0, "too_close_to_tell": 2}, "mean_difference": -0.026, "mean_absolute_difference_as_percent_of_the_mean_size": 0.0, "mean_absolute_difference_in_changes_between_members_as_percent_of_their_mean_size": 10.5}, "PBEsol against r²SCAN": {"on_each_member's_sign": {"agree": 5, "disagree": 0}, "on_each_pair's_order": {"agree": 8, "disagree": 0, "too_close_to_tell": 2}, "mean_difference": -0.036, "mean_absolute_difference_as_percent_of_the_mean_size": 0.0, "mean_absolute_difference_in_changes_between_members_as_percent_of_their_mean_size": 12.2}}}, {"quantity": "shift of the named atom's line from the free molecule's, in eV", "methods_and_checks": ["Plane-wave PAW DFT in VASP 6.6.1, as the difference of total energies with and without a core hole, corrected on a surface for the hole's periodic images. Each functional takes the same structure, which r²SCAN+rVV10 in our DFT code relaxed, mostly from a learned potential's proposal. Each element's binding energies are tied to one measured line, so the functionals' agreement on their size shows little, and it's their changes between members that test them. The runs have a frozen core, and on our test molecules r²SCAN's 2p shifts of Al, Si, P and S were on average 6 to 7% larger than all-electron PySCF's, by up to 0.6 eV, and some metals' were off by as large a share or more. A small shift whose initial- and final-state parts nearly cancel can be off by a larger one. A member with unlike atoms of an element gives the sort that its note names. Unless the quantity names an element, that atom can be of another element from one member to the next, as the one that binds comes first. Outside metals each face has its own zero, its vacuum level, so a change of binding energy between faces includes that of their potentials, and spectra wouldn't show it as it stands. Members can differ in their site and coverage, and their own records have the known errors."], "members": [{"member": "NH3", "note": "1s of N in NH3, bonded to 3 H, and to Al of the surface; counted from free NH3's N bonded to 3 H; its sort is unchecked against measurements", "r²SCAN": -0.07, "RPBE": -0.35, "PBEsol": -0.19}, {"member": "MeNH2", "note": "1s of N in MeNH2, bonded to 2 H and C, and to Al of the surface; counted from free MeNH2's N bonded to 2 H and C; its sort is unchecked against measurements", "r²SCAN": 0.07, "RPBE": -0.14, "PBEsol": -0.01}, {"member": "EtNH2", "note": "1s of N in EtNH2, bonded to 2 H and C, and to Al of the surface; counted from free EtNH2's N bonded to 2 H and C; its sort is unchecked against measurements", "r²SCAN": 0.21, "RPBE": 0.02, "PBEsol": 0.13}, {"member": "tBuNH2", "note": "1s of N in tBuNH2, bonded to 2 H and C, and to Al of the surface; counted from free tBuNH2's N bonded to 2 H and C; its sort is unchecked against measurements", "r²SCAN": 0.16, "RPBE": 0.0, "PBEsol": 0.09}, {"member": "aniline", "note": "1s of N in aniline, bonded to 2 H and C, and to Al of the surface; counted from free aniline's N bonded to 2 H and C; its sort is unchecked against measurements", "r²SCAN": 0.09, "RPBE": -0.09, "PBEsol": 0.0}], "agreement": {"margin": 0.1, "all methods": {"on_each_member's_sign": {"agree": 0, "disagree": 0, "too_close_to_tell": 5}, "on_each_pair's_order": {"agree": 6, "disagree": 0, "too_close_to_tell": 4}}, "RPBE against r²SCAN": {"on_each_member's_sign": {"agree": 0, "disagree": 0, "too_close_to_tell": 5}, "on_each_pair's_order": {"agree": 6, "disagree": 0, "too_close_to_tell": 4}, "mean_difference": -0.204, "mean_absolute_difference_as_percent_of_the_mean_size": 170.0, "mean_absolute_difference_in_changes_between_members_as_percent_of_their_mean_size": 41.5}, "PBEsol against r²SCAN": {"on_each_member's_sign": {"agree": 1, "disagree": 0, "too_close_to_tell": 4}, "on_each_pair's_order": {"agree": 6, "disagree": 0, "too_close_to_tell": 4}, "mean_difference": -0.088, "mean_absolute_difference_as_percent_of_the_mean_size": 73.3, "mean_absolute_difference_in_changes_between_members_as_percent_of_their_mean_size": 16.9}}}, {"quantity": "shift from the substrate's own line, of a surface atom that the species has changed, in eV", "methods_and_checks": ["Plane-wave PAW DFT in VASP 6.6.1, as the difference of total energies with and without a core hole, corrected on a surface for the hole's periodic images. Each functional takes the same structure, which r²SCAN+rVV10 in our DFT code relaxed, mostly from a learned potential's proposal. Each element's binding energies are tied to one measured line, so the functionals' agreement on their size shows little, and it's their changes between members that test them. The runs have a frozen core, and on our test molecules r²SCAN's 2p shifts of Al, Si, P and S were on average 6 to 7% larger than all-electron PySCF's, by up to 0.6 eV, and some metals' were off by as large a share or more. A small shift whose initial- and final-state parts nearly cancel can be off by a larger one. A member with unlike atoms of an element gives the sort that its note names. Unless the quantity names an element, that atom can be of another element from one member to the next, as the one that binds comes first. Outside metals each face has its own zero, its vacuum level, so a change of binding energy between faces includes that of their potentials, and spectra wouldn't show it as it stands. Members can differ in their site and coverage, and their own records have the known errors."], "members": [{"member": "NH3", "note": "2p3/2 of surface Al bonded to 6 Ni and 2 Al, and to N of the species; its sort is unchecked against measurements", "r²SCAN": 0.37, "RPBE": 0.36, "PBEsol": 0.37}, {"member": "MeNH2", "note": "2p3/2 of surface Al bonded to 6 Ni and 2 Al, and to N of the species; its sort is unchecked against measurements", "r²SCAN": 0.31, "RPBE": 0.31, "PBEsol": 0.31}, {"member": "EtNH2", "note": "2p3/2 of surface Al bonded to 6 Ni and 2 Al, and to N of the species; its sort is unchecked against measurements", "r²SCAN": 0.31, "RPBE": 0.31, "PBEsol": 0.31}, {"member": "tBuNH2", "note": "2p3/2 of surface Al bonded to 6 Ni and 2 Al, and to N of the species; its sort is unchecked against measurements", "r²SCAN": 0.37, "RPBE": 0.36, "PBEsol": 0.37}, {"member": "aniline", "note": "2p3/2 of surface Al bonded to 6 Ni and 2 Al, and to N of the species; its sort is unchecked against measurements", "r²SCAN": 0.3, "RPBE": 0.29, "PBEsol": 0.3}], "agreement": {"margin": 0.1, "all methods": {"on_each_member's_sign": {"agree": 5, "disagree": 0}, "on_each_pair's_order": {"agree": 0, "disagree": 0, "too_close_to_tell": 10}}, "RPBE against r²SCAN": {"on_each_member's_sign": {"agree": 5, "disagree": 0}, "on_each_pair's_order": {"agree": 0, "disagree": 0, "too_close_to_tell": 10}, "mean_difference": -0.006, "mean_absolute_difference_as_percent_of_the_mean_size": 1.8, "mean_absolute_difference_in_changes_between_members_as_percent_of_their_mean_size": null}, "PBEsol against r²SCAN": {"on_each_member's_sign": {"agree": 5, "disagree": 0}, "on_each_pair's_order": {"agree": 0, "disagree": 0, "too_close_to_tell": 10}, "mean_difference": 0.0, "mean_absolute_difference_as_percent_of_the_mean_size": 0.0, "mean_absolute_difference_in_changes_between_members_as_percent_of_their_mean_size": null}}}, {"quantity": "C 1s binding energy from the Fermi level, in eV", "methods_and_checks": ["Plane-wave PAW DFT in VASP 6.6.1, as the difference of total energies with and without a core hole, corrected on a surface for the hole's periodic images. Each functional takes the same structure, which r²SCAN+rVV10 in our DFT code relaxed, mostly from a learned potential's proposal. Each element's binding energies are tied to one measured line, so the functionals' agreement on their size shows little, and it's their changes between members that test them. The runs have a frozen core, and on our test molecules r²SCAN's 2p shifts of Al, Si, P and S were on average 6 to 7% larger than all-electron PySCF's, by up to 0.6 eV, and some metals' were off by as large a share or more. A small shift whose initial- and final-state parts nearly cancel can be off by a larger one. A member with unlike atoms of an element gives the sort that its note names. Unless the quantity names an element, that atom can be of another element from one member to the next, as the one that binds comes first. Outside metals each face has its own zero, its vacuum level, so a change of binding energy between faces includes that of their potentials, and spectra wouldn't show it as it stands. Members can differ in their site and coverage, and their own records have the known errors."], "members": [{"member": "MeNH2", "note": "1s of C in MeNH2, bonded to 3 H and N; its sort is unchecked against measurements", "r²SCAN": 286.28, "RPBE": 286.24, "PBEsol": 286.18}, {"member": "EtNH2", "note": "1s of C in EtNH2, bonded to 2 H, N and C; its own record has a doubt; its sort is unchecked against measurements. With a hole in every cell the work function is under 2 eV, so the species probably draws too many electrons.", "r²SCAN": 286.3, "RPBE": 286.29, "PBEsol": 286.26}, {"member": "tBuNH2", "note": "1s of C in tBuNH2, bonded to N and 3 C; its own record has a doubt; its sort is unchecked against measurements. With a hole in every cell the work function is under 2 eV, so the species probably draws too many electrons.", "r²SCAN": 286.72, "RPBE": 286.72, "PBEsol": 286.76}, {"member": "aniline", "note": "1s of C in aniline, bonded to 2 C and N; its sort is unchecked against measurements", "r²SCAN": 285.87, "RPBE": 285.76, "PBEsol": 285.87}], "agreement": {"margin": 0.1, "all methods": {"on_each_member's_sign": {"agree": 4, "disagree": 0}, "on_each_pair's_order": {"agree": 5, "disagree": 0, "too_close_to_tell": 1}}, "RPBE against r²SCAN": {"on_each_member's_sign": {"agree": 4, "disagree": 0}, "on_each_pair's_order": {"agree": 5, "disagree": 0, "too_close_to_tell": 1}, "mean_difference": -0.04, "mean_absolute_difference_as_percent_of_the_mean_size": 0.0, "mean_absolute_difference_in_changes_between_members_as_percent_of_their_mean_size": 14.0}, "PBEsol against r²SCAN": {"on_each_member's_sign": {"agree": 4, "disagree": 0}, "on_each_pair's_order": {"agree": 5, "disagree": 0, "too_close_to_tell": 1}, "mean_difference": -0.025, "mean_absolute_difference_as_percent_of_the_mean_size": 0.0, "mean_absolute_difference_in_changes_between_members_as_percent_of_their_mean_size": 17.9}}}]}